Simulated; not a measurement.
{"formula": "MgSiP2", "space_group": "I-42d", "property": "dielectric response", "method": {"name": "r²SCAN perturbation theory, at 0 K", "program": "dft", "known_error": "In our tests against measurements, in r²SCAN, electronic permittivities of main-group and closed-shell compounds were typically 4% too high (65 crystals), and static ones under 20 were 4% off (85, mostly measured at room temperature)."}, "notes": ["The indices and the reflectance, at normal incidence, hold well below the gap and above the vibrations, and the polarisability is by Clausius and Mossotti's relation. A single permittivity is a mean over directions, and the single index and the reflectance follow from the mean electronic permittivity. The principal indices are listed lowest first, and the birefringence is their spread.", "Tensors have x along a and y in the plane of a and b, and a Born tensor is that of the atom at its site's listed position, with a row for each direction of the field.", "The listed frequencies are harmonic, at Γ and transverse, with each degenerate set given once. Stability away from Γ wasn't calculated.", "The static permittivity is for a cell that keeps its shape, so it leaves out any part from a piezoelectric strain.", "The remaining notes are on the crystal's structure and ground state.", "The gap in r²SCAN is typically 20 to 30% too narrow, by our tests."], "values": {"static_permittivity": 10.1, "electronic_permittivity": 7.72, "ionic_permittivity": 2.38, "refractive_index": 2.78, "principal_refractive_indices": [2.759, 2.759, 2.814], "birefringence": 0.054, "reflectance_below_the_gap": 0.221, "electronic_polarisability_Å3_per_formula_unit": 13.8, "static_permittivity_tensor": [[9.96, 0, 0], [0, 9.96, 0], [0, 0, 10.4]], "electronic_permittivity_tensor": [[7.61, 0, 0], [0, 7.61, 0], [0, 0, 7.92]], "born_charges_e": [{"site": "Mg", "mean": 1.96, "tensor": [[2.1, 0.17, 0], [-0.17, 2.1, 0], [0, 0, 1.69]]}, {"site": "Si", "mean": 2.33, "tensor": [[2.25, -0.49, 0], [0.49, 2.25, 0], [0, 0, 2.48]]}, {"site": "P", "mean": -2.14, "tensor": [[-2.06, 0, 0], [0, -2.29, 0.22], [0, 0.13, -2.09]]}], "infrared_active_frequencies_cm-1": [133, 170, 208, 319, 334, 336, 458, 471, 481], "permittivity_that_each_adds": [0.0, 0.01, 0.02, 0.44, 0.52, 0.27, 0.03, 0.29, 0.79], "other_optical_frequencies_cm-1": [178, 278, 325, 364, 379, 445], "highest_polar_longitudinal_frequency_cm-1": 521}, "measured": ["Measured: electronic permittivity 7.622 (single crystal, along c, ellipsometry).", "Measured: electronic permittivity 7.423 (single crystal, in the basal plane, ellipsometry)."], "structure": {"cell": {"a": 5.721, "c": 10.195}, "sites": [["Mg", "4a", 0, 0, 0], ["Si", "4b", 0, 0, 0.5], ["P", "8d", 0.2927, 0.25, 0.125]], "relaxed_in": "r²SCAN", "starting_structure": "a calculated one from the Open Quantum Materials Database"}, "ground_state": {"method": "r²SCAN", "program": "dft", "energy_above_hull_meV_per_atom": 0, "magnetic_order": "none"}, "notes_on_the_results": {"notes": ["Of the 2.38 that the ions add to the mean permittivity, 0.79 comes from the vibration at 481 cm⁻¹ (kinetic energy 55% Si and 44% P), 0.52 from that at 334 cm⁻¹ (62% P and 33% Mg) and 0.44 from that at 319 cm⁻¹ (62% Mg, 21% Si and 17% P). The polar vibrations' mean frequency, weighted by what each adds and taken over inverse squares, is 380 cm⁻¹. That leaves out those under 319 cm⁻¹, which together add only 0.04.", "The lowest optical vibration's kinetic energy is 55% P and 38% Mg, and the highest one's 55% Si and 44% P."]}, "run_times": {"this_property": ["r²SCAN DFPT Γ-point phonons, permittivity and Born charges with their ground state (8 atoms, 5×5×5 k-mesh, 6×6×6 k-mesh for the field's response in a reduced basis): 1.7 min on 16 vCPUs (AMD EPYC)."]}}